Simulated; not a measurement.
{"formula": "ZnO", "space_group": "P6_3mc", "property": "the gap and the moments in a hybrid functional", "method": {"name": "a hybrid functional, starting from the crystal as relaxed in r²SCAN", "program": "dft", "settings": {"hybrid": "PBE0"}, "run_in": "PBE0", "as_run": ["The DFT code calculated the crystal as relaxed in r²SCAN, with no atom moved, in PBE0, which has 25% exact exchange at every range, with the rest of exchange and correlation from PBE."], "in_general": "Bands and any moments are made self-consistent in the hybrid from the ground state's magnetic order, with atoms held and without spin–orbit coupling. The less a crystal screens, the more exact exchange it needs. In our tests against 125 nonmagnetic solids' measured gaps, HSE06 was mostly nearer where PBE0 gave under 5 eV, which averaged 0.5 too wide. PBE0 was nearer above. Beyond 6.5 eV both fell short. The DFT code gives the levels and the moments, and our own scripts find the band edges among them."}, "notes": ["The DFT code calculated the crystal as relaxed in r²SCAN, with no atom moved, in PBE0, which has 25% exact exchange at every range, with the rest of exchange and correlation from PBE."], "values": {"band_gap_by_PBE0_in_eV": 3.21}, "structure": {"cell": {"a": 3.236, "c": 5.21}, "sites": [["Zn", "2b", "1/3", "2/3", 0], ["O", "2b", "1/3", "2/3", 0.3798]], "relaxed_in": "r²SCAN", "starting_structure": "a measured one from the Crystallography Open Database"}, "notes_on_the_results": {"notes": ["Band gap (PBE0): 3.21 eV, direct, at Γ. r²SCAN's own gap is 1.24 eV, and direct."]}, "run_times": {"this_calculation": ["PBE0 single point with band energies (4 atoms, 405 k-points, bands at 1 k-point): 15 s on 16 vCPUs (Intel Xeon)."]}}